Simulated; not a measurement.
{"formula": "RbKGeSeS2", "space_group": "C2/m", "property": "electric field gradients and quadrupole couplings", "method": {"name": "r²SCAN+rVV10", "program": "dft", "known_error": "In our tests on 74 crystals, 83 quadrupole couplings of various elements lay typically 10% from the measured ones, and within 25% four times in five, though small ones can be far off."}, "notes": ["The gradients are for atoms at rest. Vzz is the tensor's principal value of largest size. A coupling is the size of eQVzz/h, for the isotope's tabulated quadrupole moment Q (Stone, IAEA, INDC(NDS)-0833, 2021). A site's number counts its element's sites in the structure's order.", "The remaining notes are on the crystal's structure and ground state.", "The gap in r²SCAN+rVV10 is typically 20 to 30% too narrow, by our tests."], "values": {"sites": {"Rb": {"Vzz_1e21_V_per_m2": 2.7, "asymmetry": 0.18, "isotope": "87Rb", "quadrupole_coupling_size_MHz": 8.72, "highest_NQR_line_MHz": 4.38}, "K": {"Vzz_1e21_V_per_m2": 0.99, "asymmetry": 0.07, "Vzz_axis": "at 54° to its shortest bond (to S)", "isotope": "39K", "quadrupole_coupling_size_MHz": 1.45, "highest_NQR_line_MHz": 0.723}, "Ge": {"Vzz_1e21_V_per_m2": -8.75, "asymmetry": 0.78, "isotope": "73Ge", "quadrupole_coupling_size_MHz": 41.4, "highest_NQR_line_MHz": 6.56}, "Se": {"Vzz_1e21_V_per_m2": 40.4, "asymmetry": 0.08}, "S1": {"Vzz_1e21_V_per_m2": -14.3, "asymmetry": 0.52, "isotope": "33S", "quadrupole_coupling_size_MHz": 24.0, "highest_NQR_line_MHz": 12.5}, "S2": {"Vzz_1e21_V_per_m2": 16.4, "asymmetry": 0.11, "isotope": "33S", "quadrupole_coupling_size_MHz": 27.6, "highest_NQR_line_MHz": 13.8}}}, "structure": {"cell": {"a": 13.35, "b": 6.808, "c": 9.718, "beta": 126.37}, "sites": [["Rb", "4i", 0.207, 0, 0.8313], ["K", "4i", 0.4206, 0, 0.6338], ["Ge", "4i", 0.1224, 0, 0.1874], ["Se", "4i", 0.1136, 0, 0.4159], ["S", "4g", 0, 0.2473, 0], ["S", "4i", 0.3026, 0, 0.2361]], "relaxed_in": "r²SCAN+rVV10", "starting_structure": "a calculated one from the Open Quantum Materials Database"}, "ground_state": {"method": "r²SCAN+rVV10", "program": "dft", "energy_above_hull_meV_per_atom": 0, "magnetic_order": "none"}, "run_times": {"this_property": ["r²SCAN+rVV10 single point with electric field gradients (12 atoms, 120 k-points): 12 s on 16 vCPUs (Intel Xeon)."]}}